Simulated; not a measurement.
{"formula": "Rb2Eu2BiSb", "space_group": "P4mm", "property": "effective masses", "method": {"name": "r²SCAN+rVV10 without spin–orbit coupling or phonons, as the bare bands' conductivity masses, averaged over each edge's carriers at 300 K", "program": "The DFT code and BoltzTraP2 26.3.1", "known_error": "We have no test on magnets or on bands as narrow as its holes', whose masses depend strongly on the functional, and whose real carriers often hop as small polarons."}, "notes": ["A carrier's mass is the harmonic mean over directions.", "The distance to the next band is the least at one k-point, among the states within 0.1 eV of the edge.", "A density-of-states mass is that of one band with both spins which would hold as many carriers.", "The moments are held in their order, which a real crystal may have lost at 300 K. Another order, even of nearly the same energy, can halve or double a heavy mass.", "Values are capped at 50 mₑ. A heavier mass is only rough, and the interpolation's noise can make it far too light.", "r²SCAN+rVV10 puts europium's filled 4f states too high, so the holes here may be theirs where a real crystal's aren't.", "Coordinates of k are in the reciprocal axes of the conventional cell.", "The remaining notes are on the crystal's structure and ground state.", "r²SCAN can make the volume of a compound of divalent Eu 5% too small.", "r²SCAN puts europium's filled 4f states too high, so the real gap may be much wider than r²SCAN's.", "The ground state's two gaps alone don't show whether spin–orbit coupling has inverted the bands.", "With spin–orbit coupling a gap in r²SCAN+rVV10 is usually too narrow, unless the bands are inverted, so it needn't be nearer the real one than the gap without.", "r²SCAN+rVV10 can choose the wrong magnetic order, or give one to a crystal that really has none."], "caution": "Some of these results are doubtful; see the notes after them.", "structure": {"cell": {"a": 5.506, "c": 8.667}, "sites": [["Rb", "1a", 0, 0, 0], ["Rb", "1b", 0.5, 0.5, 0.2634], ["Eu", "2c", 0.5, 0, 0.637], ["Bi", "1a", 0, 0, 0.4249], ["Sb", "1b", 0.5, 0.5, 0.8379]], "relaxed_in": "r²SCAN+rVV10", "starting_structure": "a calculated one from the Open Quantum Materials Database"}, "values": {"electron_mass_mₑ": 0.87, "electron_masses_by_direction_mₑ": {"in the ab plane": 1.0, "along c": 0.65}, "electron_density_of_states_mass_mₑ": 0.61, "effective_density_of_conduction_states_at_300_K_per_cm3": 1.2e+19, "conduction_bottom_at": "M", "distance_to_the_next_conduction_band_of_its_spin_eV": 0.04, "distance_to_the_conduction_bottom_of_the_other_spin_eV": 0.17, "hole_mass_mₑ": 50, "hole_masses_by_direction_mₑ": {"in the ab plane": 34, "along c": "over 50"}, "hole_density_of_states_mass_mₑ": 39, "effective_density_of_valence_states_at_300_K_per_cm3": 6.1e+21, "valence_top_at": "near k = (0.29, 0.29, 0.08)", "distance_to_the_next_valence_band_of_its_spin_eV": 0.0, "distance_to_the_valence_top_of_the_other_spin_eV": 0.99}, "ground_state": {"method": "r²SCAN+rVV10", "program": "dft", "energy_above_hull_meV_per_atom": 31, "magnetic_order": "ferromagnetic", "kind_of_order_is_decided_in_this_method": false}, "notes_on_the_results": {"notes": ["Spin–orbit coupling, which is left out, takes much of r²SCAN+rVV10's gap, so the real masses may be far from these, and even several times lighter.", "The valence band comes within 0.02 eV of its top at M too.", "Holes, whose edge lies at a point near k = (0.29, 0.29, 0.08): 34.2 mₑ in the ab plane and 500 along c, with a harmonic mean of 49.7. Their band comes within 0.02 eV of that edge at M, where the gap counts as direct. Their density-of-states mass, that of one band with both spins which would hold as many carriers as all their valleys do, is 38.8 mₑ. At the edge's own wavevector, the next band of its spin lies 0.02 eV lower. Among the states within 0.1 eV of the edge, that vertical distance falls to zero. The other spin's edge lies about 0.99 eV lower.", "HSE06 puts the conduction bottom at Γ, so the electrons' masses may differ from these.", "HSE06 puts the valence top at M, so the holes' masses may differ from these.", "The gap of these bands, 0.28 eV, is well under HSE06's, 1.47, so their edges may be other states than the real ones, or have other shapes.", "The remaining notes are on the crystal's structure and ground state.", "The magnetic order is undecided, since the lowest states are too close to rank with confidence.", "The gap depends on the order: in r²SCAN+rVV10 and on the same k-points, another state, with opposed spins and no net moment, has a gap that is 0.11 eV wider."]}, "run_times": {"this_property": ["r²SCAN+rVV10 single point with band energies, 5 runs (6 atoms, 256 k-points, spin-polarised): from 22 s (bands at 30 k-points) to 54 s (bands at 320 k-points) on 16 vCPUs (Intel Xeon), summing to 3.2 min.", "r²SCAN+rVV10 single point with band energies, 2 runs (6 atoms, 256 k-points, spin-polarised): 52 s (bands at 3 k-points) and 52 s (bands at 1 k-point) on 4 vCPUs (Intel Xeon).", "BoltzTraP2, band interpolation and Boltzmann transport (6 atoms, 17 bands, 236 irreducible k-points): 8 s on 4 vCPUs (AMD EPYC).", "Together these used 59 vCPU-minutes."]}}